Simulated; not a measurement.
{"formula": "C14H21BrO3", "space_group": "P2_1", "property": "spin–orbit splittings at the band edges", "method": {"name": "r²SCAN with spin–orbit coupling", "program": "dft", "known_error": "In our tests on 11 semiconductors with no atom heavier than tellurium, r²SCAN's split-off energies were typically 5% under the measured ones (in Carrier and Wei, arXiv:cond-mat/0403409), while its gaps are usually too narrow, and its spin splittings have had only one test against measurement (Sakano et al., arXiv:1205.3005)."}, "notes": ["The bands, and so the gap, were made self-consistent with spin–orbit coupling, with no atom moved.", "Coordinates of k are in the reciprocal axes of the conventional cell.", "The remaining notes are on the crystal's structure and ground state.", "In a crystal of molecules, the gap in r²SCAN+rVV10 was typically 35 to 45% narrower than by G₀W₀ in our tests."], "values": {"r²SCAN_gap_without_the_coupling_eV": 4.49, "r²SCAN_gap_with_the_coupling_eV": 4.49, "valence_top_at": "zone-boundary point k = (0.5, 0, 0)", "conduction_bottom_at": "Γ", "valence_spin_splitting_meV": 0, "valence_spin_splitting_coefficient_α_eV_Å": "under 0.05", "conduction_spin_splitting_meV": 0, "conduction_spin_splitting_coefficient_α_eV_Å": "under 0.05"}, "structure": {"cell": {"a": 8.458, "b": 6.486, "c": 11.631, "beta": 105.72}, "sites": [["C", "2a", 0.0061, 0, 0.1957], ["C", "2a", -0.0015, 0.6777, 0.8906], ["C", "2a", 0.0471, 0.4231, 0.284], ["C", "2a", 0.0674, 0.2385, 0.3688], ["C", "2a", 0.0544, 0.8784, 0.8446], ["C", "2a", 0.0919, 0.6808, 0.601], ["C", "2a", 0.1293, 0.0507, 0.3145], ["C", "2a", 0.162, 0.4533, 0.7842], ["C", "2a", 0.2305, 0.6049, 0.7073], ["C", "2a", 0.2426, 0.8864, 0.8697], ["C", "2a", 0.3339, 0.7833, 0.7841], ["C", "2a", 0.3825, 0.9647, 0.7144], ["C", "2a", 0.4844, 0.6001, 0.2059], ["C", "2a", 0.4959, 0.6914, 0.8613], ["H", "2a", 0.0048, 0.0539, 0.6788], ["H", "2a", 0.0272, 1.0027, 0.8999], ["H", "2a", 0.0449, 0.8599, 0.1579], ["H", "2a", 0.0664, 0.5527, 0.5374], ["H", "2a", 0.082, 0.6415, 0.978], ["H", "2a", 0.1243, 0.1993, 0.097], ["H", "2a", 0.135, 0.8083, 0.5558], ["H", "2a", 0.1444, 0.9194, 0.3757], ["H", "2a", 0.1579, 0.2801, 0.4526], ["H", "2a", 0.1696, 0.471, 0.2802], ["H", "2a", 0.1505, 0.3082, 0.7349], ["H", "2a", 0.25, 0.0835, 0.3011], ["H", "2a", 0.252, 0.4268, 0.87], ["H", "2a", 0.2772, 0.0485, 0.8801], ["H", "2a", 0.2779, 0.06, 0.6698], ["H", "2a", 0.2937, 0.8197, 0.9587], ["H", "2a", 0.3819, 0.5576, 0.6079], ["H", "2a", 0.4313, 0.1214, 0.1928], ["H", "2a", 0.4343, 0.7071, 0.2593], ["H", "2a", 0.465, 0.1911, 0.8551], ["H", "2a", 0.4732, 0.5771, 0.9239], ["O", "2a", 0.3385, 0.4747, 0.6617], ["O", "2a", 0.3479, 0.4838, 0.1408], ["O", "2a", 0.4077, 0.3443, 0.0635], ["Br", "2a", 0.4727, 0.8801, 0.5784]], "relaxed_in": "r²SCAN+rVV10", "starting_structure": "a measured one from the Crystallography Open Database"}, "ground_state": {"method": "r²SCAN+rVV10", "program": "dft", "energy_above_hull_meV_per_atom": 213, "magnetic_order": "none"}, "notes_on_the_results": {"notes": ["Without the coupling, neither edge is a threefold level that lies clear of the other bands, so no split-off energy is given.", "Spins at the valence edge: the band's two branches lie within 1 meV of each other. Near the zone-boundary point k = (0.5, 0, 0) they have no splitting that is linear in k, or one with a coefficient under 0.05 eV Å. The fit gives about 0.013, which is too small to be resolved here.", "Spins at the conduction edge: the band's two branches lie within 1 meV of each other. Near Γ they have no splitting that is linear in k, or one with a coefficient under 0.05 eV Å. The fit gives about 0.016, which is too small to be resolved here."]}, "run_times": {"this_property": ["r²SCAN single point, 2 runs (78 atoms): 6 s (18 k-points) and 18 s (72 k-points) on 16 vCPUs (AMD EPYC).", "r²SCAN single point with band energies, 3 runs (78 atoms, 18 k-points): from 8 s (bands at 10 k-points) to 72 s (bands at 56 k-points) on 16 vCPUs, summing to 2.0 min.", "r²SCAN+SOC single point with band energies (78 atoms, 18 k-points, with a search for the band edges over many further k-points): 98 s on 16 vCPUs (AMD EPYC).", "Together these used 65 vCPU-minutes."]}}